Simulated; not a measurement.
{"material": "I4₁/amd Zr₉S₂(001) on Cmcm TaB(010)", "family": "joints between two conductors", "design": {"substrate": "TaB", "film": "Zr9S2", "fit": 1}, "method": "One abrupt interface between two stoichiometric slabs in vacuum, at 0 K, with the film strained to the substrate. Indices are on the axes of each space group's standard setting. Each crystal was relaxed beforehand in r²SCAN+rVV10 in VASP. The learned potential PET-MAD ranked its faces and endings, and with D3 chose the arrangement, and but for magnetic metals and some other magnets set the film's thinning and inner displacements and each slab's far face, which DFT holds as they are. r²SCAN+rVV10 in our DFT code (PAW, 480 eV, dipole correction) relaxed up to 6 Å on each side of the interface, and the same atoms of each slab alone, for up to three pairs of endings. The values are those of the pair with the highest work of separation less the cost of its two cuts, which is the potential's less what the bare slabs gain in DFT.", "check_against_measurements": {"summary": "The works were compared with published values for 30 pairs. The 6 pairs of solid elements, whose values rest on estimated surface energies, were 0.27 J/m² off (root mean square), but the 24 of a metal on a carbide, nitride or boride, mostly measured as liquid drops and then raised by 28% (the median by which the solid metals' calculated surface energies exceed their liquids' measured surface tensions), were 1.3 J/m² too high on average, and their differences hardly beat predicting none (1.15 against 1.26 J/m²). The work functions of 41 faces, nearly all of elements, were 0.31 eV off, and 0.11 eV too low on average. Works between other compounds, and the distance, are unchecked. About a fifth of the library was added after this comparison: most of its magnets, ordered alloys and semimetals, every crystal of over 24 atoms, and those with Pr, Nd or a noble gas.", "properties": {"work of separation": {"bar": "missed, with an error in a change of 1.18 J/m², against a bar of 0.45 and 1.44 for predicting no change", "least_change_taken_as_resolved": "1.45 J/m²"}, "contact potential": {"bar": "missed, with an error in a change of 0.41 eV, against a bar of 0.30 and 0.82 for predicting no change", "least_change_taken_as_resolved": "0.45 eV"}}}, "warnings": ["Only those faces of Zr₉S₂ that have small cells were tried, so it may have one of lower energy.", "Nothing tests how far the two crystals would react in time, or whether this interface could be grown. Other faces, endings or oxygen contents can give very different values."], "caution": "Some of these results are doubtful; see the notes after them.", "substrate": {"formula": "TaB", "space_group": "Cmcm", "lattice_lengths_A": [3.273, 8.664, 3.15], "face": "(010)", "cells_in_the_ending": 1, "outer_planes_before_relaxing": "Ta, B at 0.7 Å, B at 1.8 Å, Ta at 2.5 Å", "on_the_relaxed_bare_face": "each element's outermost atom lies at a depth of 0.0 Å for Ta and 0.7 Å for B", "bare_work_function_eV": 4.42}, "film": {"formula": "Zr9S2", "space_group": "I4_1/amd", "lattice_lengths_A": [9.785, 9.785, 19.189], "face": "(001)", "cells_in_the_ending": 1, "outer_planes_before_relaxing": "Zr₂, Zr₅ at 0.9 Å, Zr at 1.2 Å, Zr₂ at 2.0 Å", "on_the_relaxed_bare_face": "each element's outermost atom lies at a depth of 0.0 Å for Zr and 3.3 Å for S", "note": "The lattice lengths are the unstrained crystal's, and the bare levels the strained film's.", "bare_work_function_eV": 3.67}, "fit": "1 cell of Zr₉S₂(001) on 9 of TaB(010), with [010] along [001], in 92.8 Å² and 174 atoms; the film is strained by +0.3% and −3.4% in the plane and +1.5% along its normal", "values": {"work_of_separation_J_per_m2": 5.0, "shortest_distance_across_A": 2.64, "contact_potential_eV": -0.76}, "standard_errors": {}, "definitions": {"work_of_separation_J_per_m2": "The energy to part the interface into two relaxed slabs, with the film still strained.", "shortest_distance_across_A": "The shortest distance between an atom of the substrate and one of the film.", "contact_potential_eV": "The film's work function less the substrate's, on the bare faces that join."}, "search": ["the learned potential PET-MAD, with D3's dispersion, relaxed 32 placings of 4 pairs of endings, and has a work of separation of 4.87 J/m² for this one", "TaB ends, before relaxing and in one cell of its face, in Ta, B at 0.7 Å, B at 1.8 Å, Ta at 2.5 Å", "Zr₉S₂ ends, before relaxing and in one cell of its face, in Zr₂, Zr₅ at 0.9 Å, Zr at 1.2 Å, Zr₂ at 2.0 Å"], "other_endings": ["in the same DFT with Zr₉S₂ ending in Zr₂, Zr₂ at 0.7 Å, S₄ at 1.1 Å, Zr₂ at 1.4 Å, which ranks 1.24 J/m² behind: contact potential −0.80 eV and work of separation 3.75 J/m², with a bare work function of 3.63 eV for Zr₉S₂ and Zr–B nearest across (its joined cell's furthest atom, of Zr, moved 2.32 Å; less sure, for a rearranged joined cell)", "in the same DFT with TaB ending in B, Ta at 0.7 Å, Ta at 2.5 Å, which ranks 1.29 J/m² behind: contact potential −1.23 eV and work of separation 3.62 J/m², with a bare work function of 4.90 eV for TaB and Zr–B nearest across (its joined cell's furthest atom, of Zr, moved 0.71 Å)"], "bonding": "shortest distance across 2.64 Å (Zr–B, the film's atom first); contacts within 1.17 times their covalent radii and 0.7 Å of both atoms' shortest: Zr–B 8.6 per nm² at 2.64–2.78 Å, Zr–Ta 38.8 per nm² at 2.83–3.42 Å", "structure": {"cell_A": [[9.451, 0.0, 0.0], [0.0, 9.819, 0.0], [0.0, 0.0, 40.32]], "symbols": "Ta B B Ta Ta B B Ta Ta B B Ta Ta B B Ta Ta B B Ta Ta B B Ta Ta B B Ta Ta B B Ta Ta B B Ta Ta B B Ta Ta B B Ta Ta B B Ta Ta B B Ta Ta B B Ta Ta B B Ta Ta B B Ta Ta B B Ta Ta B B Ta Ta B B Ta Ta B B Ta Ta B B Ta Ta B B Ta Ta B B Ta Ta B B Ta Ta B B Ta Ta B B Ta Ta B B Ta Zr Zr Zr Zr S S S S Zr Zr Zr Zr Zr Zr Zr Zr Zr Zr Zr Zr Zr Zr Zr Zr Zr Zr S S S S Zr Zr Zr Zr Zr Zr Zr Zr Zr Zr Zr Zr Zr Zr Zr Zr Zr Zr S S S S Zr Zr Zr Zr Zr Zr Zr Zr Zr Zr Zr Zr Zr Zr", "substrate_atoms": 108, "positions_from_the_learned_potential_A": [[0.79, 9.82, 7.18], [2.36, 1.63, 7.94], [0.79, 1.63, 8.91], [2.36, 3.27, 9.67], [0.79, 1.64, 11.48], [2.36, 3.27, 12.21], [0.79, 0.0, 13.25], [2.36, 1.63, 13.99], [0.8, 0.0, 15.81], [2.37, 1.65, 16.59], [0.8, 1.64, 17.59], [2.4, 3.29, 18.41], [0.79, 3.27, 7.18], [2.36, 4.91, 7.94], [0.79, 4.91, 8.91], [2.36, 6.54, 9.67], [0.79, 4.91, 11.48], [2.36, 6.55, 12.21], [0.79, 3.27, 13.25], [2.37, 4.91, 13.98], [0.81, 3.27, 15.8], [2.37, 4.91, 16.56], [0.82, 4.91, 17.56], [2.4, 6.53, 18.41], [0.79, 6.55, 7.18], [2.36, 8.18, 7.94], [0.79, 8.18, 8.91], [2.36, 9.82, 9.67], [0.79, 8.18, 11.48], [2.36, 0.0, 12.21], [0.79, 6.55, 13.25], [2.36, 8.18, 13.99], [0.81, 6.55, 15.8], [2.37, 8.18, 16.59], [0.8, 8.18, 17.59], [2.34, 0.0, 18.39], [3.94, 9.82, 7.18], [5.51, 1.63, 7.94], [3.94, 1.63, 8.91], [5.51, 3.27, 9.67], [3.94, 1.64, 11.48], [5.51, 3.27, 12.21], [3.94, 0.0, 13.25], [5.51, 1.63, 13.98], [3.93, 0.0, 15.82], [5.51, 1.65, 16.54], [3.93, 1.65, 17.6], [5.51, 3.3, 18.31], [3.94, 3.27, 7.18], [5.51, 4.91, 7.94], [3.94, 4.91, 8.91], [5.51, 6.54, 9.67], [3.94, 4.91, 11.48], [5.51, 6.55, 12.21], [3.94, 3.27, 13.25], [5.51, 4.91, 13.98], [3.93, 3.27, 15.8], [5.51, 4.91, 16.51], [3.94, 4.91, 17.51], [5.51, 6.52, 18.31], [3.94, 6.55, 7.18], [5.51, 8.18, 7.94], [3.94, 8.18, 8.91], [5.51, 9.82, 9.67], [3.94, 8.18, 11.48], [5.51, 0.0, 12.21], [3.94, 6.55, 13.25], [5.51, 8.18, 13.98], [3.93, 6.55, 15.8], [5.51, 8.17, 16.54], [3.93, 8.18, 17.6], [5.53, 0.0, 18.27], [7.09, 9.82, 7.18], [8.66, 1.63, 7.94], [7.09, 1.63, 8.91], [8.66, 3.27, 9.67], [7.09, 1.64, 11.48], [8.66, 3.27, 12.21], [7.09, 0.0, 13.25], [8.67, 1.64, 13.98], [7.08, 0.0, 15.78], [8.66, 1.63, 16.5], [7.07, 1.65, 17.54], [8.66, 3.26, 18.21], [7.09, 3.27, 7.18], [8.66, 4.91, 7.94], [7.09, 4.91, 8.91], [8.66, 6.54, 9.67], [7.09, 4.91, 11.48], [8.66, 6.55, 12.21], [7.09, 3.27, 13.25], [8.67, 4.91, 13.98], [7.08, 3.27, 15.77], [8.67, 4.91, 16.48], [7.09, 4.91, 17.5], [8.66, 6.56, 18.21], [7.09, 6.55, 7.18], [8.66, 8.18, 7.94], [7.09, 8.18, 8.91], [8.66, 9.82, 9.67], [7.09, 8.18, 11.48], [8.66, 0.0, 12.21], [7.09, 6.55, 13.25], [8.67, 8.18, 13.98], [7.08, 6.55, 15.77], [8.66, 8.19, 16.5], [7.07, 8.17, 17.54], [8.63, 0.0, 18.28], [7.72, 6.31, 33.13], [7.72, 3.53, 33.14], [4.86, 4.92, 32.82], [1.12, 4.92, 32.83], [0.52, 7.54, 32.91], [5.46, 7.54, 32.91], [5.47, 2.29, 32.91], [0.51, 2.29, 32.9], [2.99, 2.47, 32.24], [2.99, 7.37, 32.24], [1.22, 0.01, 31.61], [4.76, 0.01, 31.61], [7.72, 8.44, 31.25], [7.71, 1.39, 31.25], [7.72, 4.91, 30.41], [5.4, 6.78, 30.32], [5.39, 3.06, 30.32], [0.58, 3.05, 30.32], [0.59, 6.77, 30.32], [2.99, 4.91, 30.33], [2.99, 1.41, 29.31], [3.0, 8.41, 29.3], [9.34, 0.0, 28.95], [6.08, 0.01, 28.95], [7.74, 7.12, 28.2], [7.69, 2.71, 28.2], [0.83, 2.24, 27.85], [5.13, 2.25, 27.85], [5.15, 7.59, 27.85], [0.85, 7.58, 27.85], [5.63, 4.94, 27.54], [0.35, 4.89, 27.54], [2.99, 3.24, 26.74], [2.99, 6.59, 26.74], [1.58, 9.81, 26.42], [4.4, 0.02, 26.42], [7.72, 0.01, 25.6], [6.01, 7.4, 25.42], [9.42, 7.34, 25.42], [9.42, 2.43, 25.41], [6.02, 2.49, 25.42], [7.72, 4.92, 25.22], [4.53, 4.93, 24.27], [1.3, 4.89, 24.24], [3.11, 1.82, 24.22], [3.11, 8.02, 24.22], [8.68, 0.01, 22.9], [5.6, 0.01, 23.08], [5.19, 2.67, 22.66], [0.76, 2.18, 22.96], [0.76, 7.66, 22.97], [5.19, 7.17, 22.65], [7.81, 6.55, 22.78], [7.81, 3.28, 22.78], [5.14, 4.92, 21.04], [0.64, 4.91, 20.24], [2.65, 3.49, 21.78], [2.64, 6.34, 21.79], [2.12, 0.01, 22.12], [0.57, 1.71, 20.29], [0.57, 8.11, 20.29], [4.06, 8.27, 20.32], [4.07, 1.55, 20.32], [6.98, 1.64, 20.31], [6.97, 8.2, 20.32], [7.42, 4.92, 20.09]], "relaxed_positions_A": [[0.79, 9.82, 7.18], [2.36, 1.63, 7.94], [0.79, 1.63, 8.91], [2.36, 3.27, 9.67], [0.79, 1.64, 11.48], [2.36, 3.27, 12.21], [0.79, 0.0, 13.25], [2.36, 1.64, 13.99], [0.8, 0.0, 15.82], [2.37, 1.64, 16.62], [0.81, 1.64, 17.61], [2.39, 3.3, 18.44], [0.79, 3.27, 7.18], [2.36, 4.91, 7.94], [0.79, 4.91, 8.91], [2.36, 6.54, 9.67], [0.79, 4.91, 11.48], [2.36, 6.55, 12.21], [0.79, 3.27, 13.25], [2.36, 4.91, 13.98], [0.81, 3.27, 15.82], [2.37, 4.91, 16.59], [0.81, 4.91, 17.6], [2.4, 6.52, 18.44], [0.79, 6.55, 7.18], [2.36, 8.18, 7.94], [0.79, 8.18, 8.91], [2.36, 9.82, 9.67], [0.79, 8.18, 11.48], [2.36, 0.0, 12.21], [0.79, 6.55, 13.25], [2.36, 8.18, 13.99], [0.81, 6.55, 15.82], [2.37, 8.17, 16.62], [0.81, 8.18, 17.61], [2.36, -0.0, 18.42], [3.94, 9.82, 7.18], [5.51, 1.63, 7.94], [3.94, 1.63, 8.91], [5.51, 3.27, 9.67], [3.94, 1.64, 11.48], [5.51, 3.27, 12.21], [3.94, 0.0, 13.25], [5.51, 1.64, 13.98], [3.92, 0.0, 15.82], [5.51, 1.65, 16.56], [3.93, 1.64, 17.61], [5.51, 3.3, 18.34], [3.94, 3.27, 7.18], [5.51, 4.91, 7.94], [3.94, 4.91, 8.91], [5.51, 6.54, 9.67], [3.94, 4.91, 11.48], [5.51, 6.55, 12.21], [3.94, 3.27, 13.25], [5.51, 4.91, 13.98], [3.93, 3.27, 15.81], [5.51, 4.91, 16.54], [3.94, 4.91, 17.52], [5.52, 6.52, 18.34], [3.94, 6.55, 7.18], [5.51, 8.18, 7.94], [3.94, 8.18, 8.91], [5.51, 9.82, 9.67], [3.94, 8.18, 11.48], [5.51, 0.0, 12.21], [3.94, 6.55, 13.25], [5.51, 8.18, 13.98], [3.93, 6.55, 15.81], [5.51, 8.17, 16.55], [3.93, 8.18, 17.61], [5.53, 0.0, 18.3], [7.09, 9.82, 7.18], [8.66, 1.63, 7.94], [7.09, 1.63, 8.91], [8.66, 3.27, 9.67], [7.09, 1.64, 11.48], [8.66, 3.27, 12.21], [7.09, 0.0, 13.25], [8.67, 1.64, 13.98], [7.08, 0.0, 15.79], [8.66, 1.63, 16.52], [7.08, 1.64, 17.56], [8.66, 3.25, 18.26], [7.09, 3.27, 7.18], [8.66, 4.91, 7.94], [7.09, 4.91, 8.91], [8.66, 6.54, 9.67], [7.09, 4.91, 11.48], [8.66, 6.55, 12.21], [7.09, 3.27, 13.25], [8.67, 4.91, 13.98], [7.09, 3.28, 15.78], [8.67, 4.91, 16.52], [7.09, 4.91, 17.53], [8.66, 6.57, 18.27], [7.09, 6.55, 7.18], [8.66, 8.18, 7.94], [7.09, 8.18, 8.91], [8.66, 9.82, 9.67], [7.09, 8.18, 11.48], [8.66, 0.0, 12.21], [7.09, 6.55, 13.25], [8.67, 8.18, 13.98], [7.09, 6.54, 15.79], [8.66, 8.19, 16.52], [7.08, 8.18, 17.56], [8.64, 0.0, 18.3], [7.65, 6.29, 33.21], [7.64, 3.52, 33.21], [4.79, 4.91, 32.9], [1.05, 4.9, 32.9], [0.44, 7.53, 32.99], [5.39, 7.53, 32.98], [5.4, 2.28, 32.98], [0.44, 2.28, 32.98], [2.92, 2.45, 32.32], [2.92, 7.36, 32.32], [1.14, -0.01, 31.68], [4.69, -0.01, 31.68], [7.65, 8.43, 31.33], [7.64, 1.38, 31.32], [7.65, 4.9, 30.48], [5.33, 6.77, 30.4], [5.32, 3.05, 30.4], [0.51, 3.04, 30.39], [0.52, 6.76, 30.4], [2.92, 4.9, 30.4], [2.92, 1.4, 29.38], [2.93, 8.4, 29.38], [9.27, -0.01, 29.03], [6.01, -0.0, 29.03], [7.67, 7.11, 28.27], [7.62, 2.69, 28.27], [0.76, 2.23, 27.92], [5.06, 2.24, 27.92], [5.08, 7.57, 27.92], [0.78, 7.56, 27.92], [5.56, 4.93, 27.62], [0.28, 4.87, 27.62], [2.92, 3.23, 26.81], [2.92, 6.58, 26.81], [1.51, 9.79, 26.49], [4.33, 0.01, 26.49], [7.65, -0.0, 25.68], [5.94, 7.38, 25.49], [9.35, 7.33, 25.49], [9.35, 2.42, 25.49], [5.94, 2.48, 25.49], [7.65, 4.9, 25.3], [4.47, 4.92, 24.35], [1.29, 4.86, 24.35], [3.04, 1.84, 24.3], [3.03, 8.0, 24.3], [8.71, 0.01, 22.99], [5.53, 0.01, 23.16], [5.1, 2.69, 22.8], [0.74, 2.23, 22.98], [0.73, 7.63, 22.98], [5.1, 7.15, 22.8], [7.72, 6.61, 22.86], [7.71, 3.21, 22.86], [5.09, 4.92, 21.11], [0.61, 4.91, 20.33], [2.65, 3.49, 21.81], [2.63, 6.34, 21.85], [2.14, 0.01, 22.18], [0.61, 1.68, 20.32], [0.61, 8.14, 20.32], [4.09, 8.26, 20.37], [4.1, 1.56, 20.37], [7.01, 1.6, 20.33], [7.0, 8.23, 20.33], [7.36, 4.91, 20.16]], "largest_force_eV_per_A": 0.065}, "notes_on_the_results": {"warnings": ["The joined cell has rearranged, moving an atom of Zr in Zr₉S₂ by 2.1 Å, and another search could end elsewhere."]}, "run_times": ["structure search with the learned potential PET-MAD and D3 (174 atoms): 384 s on 16 vCPUs (AMD EPYC).", "r²SCAN+rVV10 relaxation of a slab in our DFT code, 7 runs (66 to 174 atoms): 73 to 1,190 s each on 16 vCPUs (AMD EPYC, Intel Xeon).", "r²SCAN+rVV10 single point of a slab in our DFT code, 3 runs (174 atoms): 181 to 585 s each on 60 vCPUs (AMD EPYC, Intel Xeon).", "r²SCAN+rVV10 single point of a slab in our DFT code, 4 runs (66 to 108 atoms): 40 to 144 s each on 16 vCPUs (AMD EPYC, Intel Xeon)."]}